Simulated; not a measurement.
{"formula": "Ta6MnIn", "space_group": "Pm-3", "property": "relaxed structure and formation energy", "method": {"name": "r²SCAN", "program": "dft", "known_error": "On magnetic metals in our tests, it missed measured formation enthalpies by 0.08 eV per atom and volumes by 2% on average. Its competing phases and elements may have used any of our builds. Put on one zero, their energies agreed within 0.13 meV per atom in nine of ten, but about one magnetic run in fifty ended in another state."}, "notes": ["A learned potential took the relaxation's first steps, and DFT finished it. No distortion of lower symmetry was looked for, except any that an order of spins or orbitals brings, so the crystal may be unstable against one.", "The values with spin–orbit coupling rest on a further run, with no atom moved and the spins started along c. All the others leave it out.", "The hull is built from a list of measured and predicted phases of these elements, in the same method. Most of those were relaxed by a learned potential and then loosely by DFT, which in a few left the potential's cell as it was.", "In our tests the cohesive energies of 22 transition metals missed by 0.4 eV per atom on average, and a compound carries its elements' errors in proportion.", "The states at the Fermi level are averaged over about 0.1 eV.", "Our list of phases has no other structure of this formula, so none was compared.", "r²SCAN can give a metal moments that are too large, or that the real one lacks, and can choose the wrong order."], "structure": {"cell": {"a": 5.223}, "sites": [["Ta", "6f", 0.2445, 0, 0.5], ["Mn", "1a", 0, 0, 0], ["In", "1b", 0.5, 0.5, 0.5]], "relaxed_in": "r²SCAN", "before_relaxation": {"source": "a guess, made by putting other elements into a known structure and scaling its cell", "space_group": "Pm-3", "cell": {"a": 5.237}, "sites": [["Ta", "6f", 0.2392, 0, 0.5], ["Mn", "1a", 0, 0, 0], ["In", "1b", 0.5, 0.5, 0.5]]}}, "values": {"formation_energy_eV_per_atom": 0.029, "energy_above_hull_meV_per_atom": 67, "cohesive_energy_eV_per_atom": 6.64, "band_gap_eV": 0.0, "states_at_fermi_level_per_eV_per_atom": 0.62, "unenhanced_sommerfeld_coefficient_mJ_per_K2_per_mol_of_atoms": 1.45, "density_g_per_cm3": 14.63, "volume_Å3_per_atom": 17.81, "magnetic_order": "ferrimagnetic", "kind_of_order_is_decided_in_this_method": true, "net_moment_μB_per_formula_unit": 0.66, "formation_energy_with_spin_orbit_eV_per_atom": 0.027, "band_gap_with_spin_orbit_eV": 0.0, "states_at_fermi_level_with_spin_orbit_per_eV_per_atom": 0.64, "dimensions_of_bonding": 3, "is_polar": false, "nearest_neighbours_Å": {"Ta–Ta": 2.55, "Ta–Mn": 2.91, "Ta–In": 2.93}, "neighbours": {"Ta": "10 Ta (1 at 2.55, 1 at 2.67 and 8 at 3.20 Å), 2 Mn at 2.91 Å and 2 In at 2.93 Å", "Mn": "12 Ta at 2.91 Å [icosahedron]", "In": "12 Ta at 2.93 Å [icosahedron]"}, "lowest_mixture_of_other_formulas": [{"formula": "Ta", "space_group": "P-42_1m", "share_of_atoms": 0.625, "formation_energy_eV_per_atom": -0.01, "lies_below_the_elements_reference": true, "structure_is_from": "the Materials Project"}, {"formula": "TaMn", "space_group": "Pm-3m", "share_of_atoms": 0.25, "formation_energy_eV_per_atom": -0.131, "structure_is_by_analogy": true}, {"formula": "In", "share_of_atoms": 0.125}], "energy_above_that_mixture_meV_per_atom": 67}, "notes_on_the_results": {"notes": ["The formation energy is relative to bcc Ta, antiferromagnetic δ-Mn (lower in r²SCAN than its usual form) and tetragonal In."]}, "run_times": {"relaxation_and_ground_state": ["The learned potential PET-OMat, first guess at the structure, which DFT may not use (8 atoms): 7 s on 4 vCPUs (AMD EPYC).", "r²SCAN single point, 5 runs (spin-polarised): from 8 s (8 atoms, 54 k-points) to 20 s (8 atoms, 686 k-points) on 4 vCPUs (AMD EPYC), summing to 66 s.", "r²SCAN single point, 4 runs (spin-polarised): from 13 s (16 atoms, 128 k-points, light settings) to 40 s (32 atoms, 64 k-points, light settings) on 16 vCPUs (AMD EPYC), summing to 88 s.", "r²SCAN relaxation, 2 runs (spin-polarised, 5 steps): 9 s (8 atoms, 250 k-points) and 25 s (16 atoms, 144 k-points) on 16 vCPUs (AMD EPYC).", "r²SCAN single point with band energies (8 atoms, 686 k-points, bands at 100 k-points, spin-polarised): 9 s on 16 vCPUs (AMD EPYC).", "r²SCAN single point with density of states (8 atoms, 128 k-points, 1,024-point k-mesh for the density of states, spin-polarised): 15 s on 4 vCPUs (AMD EPYC).", "r²SCAN+SOC single point with density of states (8 atoms, 128 k-points, 1,024-point k-mesh for the density of states): 23 s on 16 vCPUs (AMD EPYC).", "Together these used 47 vCPU-minutes."]}}